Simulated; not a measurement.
{"formula": "Li2S", "space_group": "Fm-3m", "property": "relaxed structure and ground state", "method": {"name": "MS2", "program": "VASP 6.6.1", "in_general": "The crystal is relaxed with density functional theory in VASP, a plane-wave PAW code, using MS2, a meta-GGA functional, with spin. DFT starts from a learned potential's guess (PET-MAD or PET-OMat) where that lies near the starting structure, and from the starting structure too where the guess goes far. A few collinear magnetic orders are tried wherever a moment survives, and the relaxation keeps the starting symmetry unless such an order lowers it. All this is at 0 K, for perfectly ordered crystals, without zero-point energy, spin–orbit coupling, a Hubbard U or long-range dispersion forces. VASP gives the energies, forces and stresses, and our own optimiser moves the atoms and the cell, with the stress corrected for the finite cutoff. In our tests, runs on one structure settled in states up to 0.17 eV per atom apart, and volumes were up to 8% too small."}, "structure": {"cell": {"a": 5.641}, "sites": [["Li", "8c", 0.25, 0.25, 0.25], ["S", "4a", 0, 0, 0]], "relaxed_in": "MS2", "starting_structure": "a measured one from the Crystallography Open Database", "before_relaxation": {"space_group": "Fm-3m", "cell": {"a": 5.723}, "sites": [["Li", "8c", 0.25, 0.25, 0.25], ["S", "4a", 0, 0, 0]]}}, "values": {"volume_Å3_per_atom": 14.96, "density_g_per_cm3": 1.7, "formation_energy_eV_per_atom": -1.465, "band_gap_eV": 3.87, "least_direct_gap_eV": 5.14, "magnetic_order": "none"}, "measured": ["Measured at an unlisted temperature: a = 5.723 Å (Solid State Ionics, Proc. Symp. A2 Int. Conf. Adv. Mater. 1991, 325, 1992; COD 1539542). The relaxed volume is 4.2% smaller."], "notes_on_the_results": {"notes": ["Relaxed Li₂S: space group Fm-3m, 3 atoms in the primitive cell, 14.96 Å³ per atom, 1.70 g/cm³", "Neighbours: Li has 4 S at 2.44 Å [LiS₄ tetrahedron]. S has 8 Li at 2.44 Å [SLi₈ cube]. The shortest Li–Li distance is 2.82 Å.", "Formation energy: −1.465 eV per atom, from bcc Li (space group Im-3m) and orthorhombic S₈ (space group Fddd).", "Magnetism: no moments survive from a start with parallel spins.", "Band gap (MS2): 3.87 eV, indirect, from Γ to X. The least direct gap is 5.14 eV, at Γ."]}, "run_times": {"this_calculation": ["VASP, MS2 single point, 2 runs (3 atoms): 13 s (432 k-points) and 15 s (5×5×5 k-mesh, spin-polarised, light settings) on 4 vCPUs (Intel Xeon).", "The learned potential PET-OMat, finite-difference Hessian to precondition DFT's relaxation (3 atoms): 8 s on 4 vCPUs (Intel Xeon).", "VASP, MS2 relaxation (3 atoms, 5×5×5 k-mesh, 3 steps): 40 s on 4 vCPUs (Intel Xeon).", "VASP, MS2 single point with band energies (3 atoms, 6×6×6 k-mesh, bands at 85 k-points): 68 s on 4 vCPUs (AMD EPYC).", "Together these used 9.6 vCPU-minutes."]}}